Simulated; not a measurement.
{"formula": "Mg2Au8In", "space_group": "Immm", "property": "electric field gradients and quadrupole couplings", "method": {"name": "r²SCAN", "program": "dft", "known_error": "These runs use's own PAW data, which differ from the ground state's."}, "notes": ["The gradients are for atoms at rest. Vzz is the tensor's principal value of largest size. A coupling is the size of eQVzz/h, for the isotope's tabulated quadrupole moment Q (Stone, IAEA, INDC(NDS)-0833, 2021). A site's number counts its element's sites in the structure's order.", "Spin–orbit coupling is left out, which can move the gradients at and beside Au and In. In our tests it moved some heavy elements' by next to nothing, and Bi's in Bi₂Se₃ by over half."], "caution": "Some of these results are doubtful; see the notes after them.", "structure": {"cell": {"a": 4.508, "b": 6.791, "c": 13.112}, "sites": [["Mg", "4i", 0, 0, 0.1958], ["Au", "4g", 0, 0.209, 0], ["Au", "4j", 0.5, 0, 0.3311], ["Au", "8l", 0, 0.29, 0.3567], ["In", "2c", 0.5, 0.5, 0]], "relaxed_in": "r²SCAN", "starting_structure": "a calculated one from the Alexandria database"}, "values": {"sites": {"Mg": {"Vzz_1e21_V_per_m2": -1.37, "asymmetry": 0.32, "isotope": "25Mg", "quadrupole_coupling_size_MHz": 6.6, "highest_NQR_line_MHz": 1.94}, "Au1": {"Vzz_1e21_V_per_m2": -5.05, "asymmetry": 0.61, "Vzz_axis": "along c", "isotope": "197Au", "quadrupole_coupling_size_MHz": 66.8, "highest_NQR_line_MHz": 35.5}, "Au2": {"Vzz_1e21_V_per_m2": 8.63, "asymmetry": 0.63, "Vzz_axis": "along a", "isotope": "197Au", "quadrupole_coupling_size_MHz": 114, "highest_NQR_line_MHz": 60.7}, "Au3": {"Vzz_1e21_V_per_m2": 12.2, "asymmetry": 0.99, "isotope": "197Au", "quadrupole_coupling_size_MHz": 161, "highest_NQR_line_MHz": 93.0}, "In": {"Vzz_1e21_V_per_m2": 12.9, "asymmetry": 0.24, "isotope": "115In", "quadrupole_coupling_size_MHz": 242, "highest_NQR_line_MHz": 40.1}}}, "ground_state": {"method": "r²SCAN", "program": "dft", "energy_above_hull_meV_per_atom": 51, "magnetic_order": "none"}, "notes_on_the_results": {"notes": ["At Au1, a coarser mesh of k-points changes the gradient by 8%.", "By Löwdin's projections in the DFT code, Au1's d orbitals hold 9.78 electrons, and dxy + dx²−y² − (dxz + dyz)/2 − dz² is −0.01, with z along the axis of Vzz; Au2's d orbitals hold 9.78 electrons, and dxy + dx²−y² − (dxz + dyz)/2 − dz² is −0.01, with z along the axis of Vzz; Au3's d orbitals hold 9.78 electrons, and dxy + dx²−y² − (dxz + dyz)/2 − dz² is −0.04, with z along the axis of Vzz. These counts move charge from anions to cations, so they compare only between sites with like neighbours, and to about 0.03 electron. A positive imbalance makes Vzz more positive, but uneven p orbitals, which aren't counted, often outweigh it.", "The gradient at Au1, Au2 and Au3 is less sure than the known error says. Those of linear gold(I) were 11 to 38% too small, and those of square-planar gold(III) up to 1.9 mm/s off, most of all where the measured one is near zero.", "At Mg and In, a coarser mesh of k-points may change the gradient by up to a quarter, or by 0.04 × 10²¹ V/m² where it is small.", "Where the asymmetry is near 1, Vzz's sign and axis say little."]}, "run_times": {"this_property": ["r²SCAN single point with electric field gradients (11 atoms, 960 k-points): 74 s on 4 vCPUs (Intel Xeon).", "r²SCAN single point with electric field gradients on a coarser k-mesh as a check (11 atoms, 480 k-points): 42 s on 4 vCPUs (Intel Xeon).", "r²SCAN single point (11 atoms, 480 k-points): 38 s on 4 vCPUs (AMD EPYC).", "Together these used 10 vCPU-minutes."]}}